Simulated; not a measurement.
{"formula": "NdVO3", "space_group": "P-1", "property": "electric field gradients and quadrupole couplings", "method": {"name": "r²SCAN+U (U = 1 eV on V)", "program": "our DFT code", "known_error": "In our tests on 74 crystals, none a known magnet or with a U, 83 quadrupole couplings lay typically 10% from the measured ones, but small ones can be far off, and in four salts with nearly degenerate d orbitals Fe's Mössbauer splittings were mostly 1.6 to 3 times too large."}, "notes": ["The gradients are for atoms at rest. Vzz is the tensor's principal value of largest size. A coupling is the size of eQVzz/h, for the isotope's tabulated quadrupole moment Q (Stone, IAEA, INDC(NDS)-0833, 2021). A site's number counts its element's sites in the structure's order.", "The gradients are those of the magnetic state, whose order, uneven filling of the orbitals or slight distortion can give a site a gradient or an asymmetry that the structure's symmetry forbids. Where it makes a site's atoms differ, the largest is given. An NQR line leaves out the hyperfine field of that order, which would split it.", "Any hyperfine field from the 4f moments of Nd is left out.", "The remaining notes are on the crystal's structure and ground state.", "Nd is calculated as trivalent, with its 4f electrons held in the core, so their moment and levels are left out. Its PAW file is pslibrary's, regenerated with an added f projector that was set by agreement with VASP.", "In our tests on oxides, the gap in r²SCAN with a U missed measured ones by 0.5 eV on average, and was about as often too wide as too narrow.", "r²SCAN+U can choose the wrong magnetic order, or give one to a crystal that really has none.", "With a U, an order of the d orbitals can distort a crystal far more than it really does."], "caution": "Some of these results are doubtful; see the notes after them.", "values": {"sites": {"Nd1": {"Vzz_1e21_V_per_m2": null}, "Nd2": {"Vzz_1e21_V_per_m2": null}, "V1": {"Vzz_1e21_V_per_m2": -6.85, "asymmetry": 0.19, "Vzz_axis": "towards a neighbouring O", "isotope": "51V", "quadrupole_coupling_size_MHz": 8.62, "highest_NQR_line_MHz": 1.84}, "V2": {"Vzz_1e21_V_per_m2": -7.66, "asymmetry": 0.19, "Vzz_axis": "along c", "isotope": "51V", "quadrupole_coupling_size_MHz": 9.63, "highest_NQR_line_MHz": 2.06}, "V3": {"Vzz_1e21_V_per_m2": -7.75, "asymmetry": 0.31, "Vzz_axis": "at 77° to its shortest bond (to O)", "isotope": "51V", "quadrupole_coupling_size_MHz": 9.74, "highest_NQR_line_MHz": 2.07}, "V4": {"Vzz_1e21_V_per_m2": -7.28, "asymmetry": 0.27, "Vzz_axis": "towards a neighbouring O", "isotope": "51V", "quadrupole_coupling_size_MHz": 9.15, "highest_NQR_line_MHz": 1.95}, "O1": {"Vzz_1e21_V_per_m2": 2.47, "asymmetry": 0.89, "isotope": "17O", "quadrupole_coupling_size_MHz": 1.53, "highest_NQR_line_MHz": 0.412}, "O2": {"Vzz_1e21_V_per_m2": -2.68, "asymmetry": 0.95, "isotope": "17O", "quadrupole_coupling_size_MHz": 1.66, "highest_NQR_line_MHz": 0.441}, "O3": {"Vzz_1e21_V_per_m2": 2.61, "asymmetry": 0.68, "isotope": "17O", "quadrupole_coupling_size_MHz": 1.62, "highest_NQR_line_MHz": 0.452}, "O4": {"Vzz_1e21_V_per_m2": -1.95, "asymmetry": 0.97, "isotope": "17O", "quadrupole_coupling_size_MHz": 1.21, "highest_NQR_line_MHz": 0.321}, "O5": {"Vzz_1e21_V_per_m2": -2.26, "asymmetry": 0.8, "isotope": "17O", "quadrupole_coupling_size_MHz": 1.4, "highest_NQR_line_MHz": 0.382}, "O6": {"Vzz_1e21_V_per_m2": 2.67, "asymmetry": 0.51, "isotope": "17O", "quadrupole_coupling_size_MHz": 1.65, "highest_NQR_line_MHz": 0.475}}}, "structure": {"cell": {"a": 5.445, "b": 5.587, "c": 7.827, "alpha": 89.75, "beta": 89.77, "gamma": 88.69}, "sites": [["Nd", "2i", 0.0072, 0.5504, 0.2501], ["Nd", "2i", 0.484, 0.0532, 0.2497], ["V", "1a", 0, 0, 0], ["V", "1b", 0, 0, 0.5], ["V", "1e", 0.5, 0.5, 0], ["V", "1h", 0.5, 0.5, 0.5], ["O", "2i", 0.0886, 0.023, 0.7545], ["O", "2i", 0.2009, 0.2878, 0.4537], ["O", "2i", 0.2104, 0.2978, 0.046], ["O", "2i", 0.2936, 0.792, 0.4543], ["O", "2i", 0.2941, 0.793, 0.0449], ["O", "2i", 0.4145, 0.5246, 0.7453]], "relaxed_in": "r²SCAN+U (U = 1 eV on V)", "starting_structure": "a calculated one from the Materials Project"}, "ground_state": {"method": "r²SCAN+U", "program": "our DFT code", "energy_above_hull_meV_per_atom": 0, "magnetic_order_without_4f_moments": "antiferromagnetic"}, "notes_on_the_results": {"notes": ["In 10²¹ V/m², Vzz comes out as −12.7 (asymmetry 0.34) at Nd1 and −9.97 (asymmetry 0.14) at Nd2. That isn't given as a value, since the 4f electrons are frozen as a round shell, which leaves out their own gradient.", "By Löwdin's projections, V2's d orbitals hold 3.31 electrons, and dxy + dx²−y² − (dxz + dyz)/2 − dz² is −0.65, with z along the axis of Vzz; V3's d orbitals hold 3.31 electrons, and dxy + dx²−y² − (dxz + dyz)/2 − dz² is −0.65, with z along the axis of Vzz; V4's d orbitals hold 3.32 electrons, and dxy + dx²−y² − (dxz + dyz)/2 − dz² is −0.68, with z along the axis of Vzz. These counts move charge from anions to cations, so they compare only between sites with like neighbours, and to about 0.03 electron. A positive imbalance makes Vzz more positive, but uneven p orbitals, which aren't counted, often outweigh it.", "Where the asymmetry is near 1, Vzz's sign and axis say little.", "The remaining notes are on the crystal's structure and ground state.", "The crystal's structure is within 0.1 Å of space group P2_1/m.", "The crystal's relaxation began in space group Pnma with 20 atoms in the primitive cell, and didn't keep that symmetry.", "Against the structure on which the magnetic orders were first compared, the lowest one's relaxation strains the crystal by up to 2.0% and shifts atoms by up to 0.05 Å.", "The electrons with a U may settle in several states, and this is the lowest that a search found in this cell."]}, "run_times": {"this_property": ["Our DFT code, r²SCAN+U single point with electric field gradients (40 atoms, 90 k-points, spin-polarised): 79 s on 16 vCPUs (AMD EPYC).", "Our DFT code, r²SCAN+U single point (40 atoms, 90 k-points, spin-polarised): 89 s on 16 vCPUs (AMD EPYC).", "Together these used 45 vCPU-minutes."]}}